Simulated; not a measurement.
{"formula": "BaPtO3", "space_group": "C2/m", "property": "relaxed structure and formation energy", "method": {"name": "r²SCAN", "program": "our DFT code", "known_error": "On oxides and halides in our tests, it missed measured formation enthalpies by 0.07 eV per atom and volumes by 1% on average. Its competing phases and elements may have used any of our builds. Put on one zero, their energies agreed within 0.13 meV per atom in nine of ten, but about one magnetic run in fifty ended in another state."}, "notes": ["A learned potential took the relaxation's first steps, and DFT finished it. No distortion of lower symmetry was looked for, except any that an order of spins or orbitals brings, so the crystal may be unstable against one.", "The values with spin–orbit coupling rest on a further run, with no atom moved. All the others leave it out. In our tests on six compounds, our DFT code and VASP differed by 0.01 eV per atom on average in the coupling's effect on the formation energy.", "The hull is built from a list of measured and predicted phases of these elements, in the same method. Most of those were relaxed by a learned potential and then loosely by DFT, which in a few left the potential's cell as it was.", "In our tests the cohesive energies of 22 transition metals missed by 0.4 eV per atom on average, and a compound carries its elements' errors in proportion.", "A label such as Ba1 counts that element's sites, in the structure's order.", "The formation energy is relative to bcc Ba, fcc Pt and O₂ molecules.", "In our tests on compounds of Rh, Ir, Pd, Pt or Au with oxygen or a halogen, the gap in r²SCAN was typically 30 to 50% narrower than HSE06's, which may itself be too wide.", "With spin–orbit coupling a gap in r²SCAN is usually too narrow, so it needn't be nearer the real one than the gap without."], "caution": "Some of these results are doubtful; see the notes after them.", "structure": {"cell": {"a": 10.002, "b": 5.716, "c": 15.691, "beta": 102.76}, "sites": [["Ba", "4i", 0.1256, 0, 0.4285], ["Ba", "4i", 0.2977, 0, 0.7521], ["Ba", "4i", 0.3425, 0, 0.0789], ["Pt", "2a", 0, 0, 0], ["Pt", "2d", 0, 0.5, 0.5], ["Pt", "4i", 0.0193, 0, 0.1791], ["Pt", "4i", 0.3984, 0, 0.3207], ["O", "4i", 0.1424, 0, 0.9262], ["O", "4i", 0.186, 0, 0.2803], ["O", "4i", 0.4091, 0, 0.6046], ["O", "8j", 0.087, 0.2239, 0.0985], ["O", "8j", 0.0866, 0.2587, 0.7719], ["O", "8j", 0.1213, 0.2725, 0.5822]], "relaxed_in": "r²SCAN", "before_relaxation": {"source": "a calculated one from the Alexandria database", "space_group": "C2/m", "cell": {"a": 10.159, "b": 5.781, "c": 15.944, "beta": 102.78}, "sites": [["Ba", "4i", 0.1251, 0, 0.4287], ["Ba", "4i", 0.3001, 0, 0.752], ["Ba", "4i", 0.3409, 0, 0.08], ["Pt", "2a", 0, 0, 0], ["Pt", "2d", 0, 0.5, 0.5], ["Pt", "4i", 0.0171, 0, 0.1794], ["Pt", "4i", 0.3964, 0, 0.3204], ["O", "4i", 0.1434, 0, 0.9273], ["O", "4i", 0.1828, 0, 0.2811], ["O", "4i", 0.4114, 0, 0.6053], ["O", "8j", 0.0851, 0.2237, 0.099], ["O", "8j", 0.0912, 0.2582, 0.7727], ["O", "8j", 0.1219, 0.2724, 0.5817]]}}, "values": {"formation_energy_eV_per_atom": -1.708, "energy_above_hull_meV_per_atom": 29, "cohesive_energy_eV_per_atom": 4.96, "band_gap_eV": 1.58, "gap_is_direct": false, "least_direct_gap_eV": 1.65, "density_g_per_cm3": 8.66, "volume_Å3_per_atom": 14.58, "magnetic_order": "none", "formation_energy_with_spin_orbit_eV_per_atom": -1.725, "band_gap_with_spin_orbit_eV": 1.46, "least_direct_gap_with_spin_orbit_eV": 1.49, "dimensions_of_bonding": 3, "is_polar": false, "nearest_neighbours_Å": {"Pt–O": 2.02, "Ba–O": 2.53}, "neighbours": {"Ba1": "9 O (1 at 2.53 and 8 at 2.88 to 2.91 Å) [1 more O at 3.49 Å]", "Ba2": "11 O at 2.65 to 3.25 Å [1 more O at 3.43 Å]", "Ba3": "11 O (9 at 2.67 to 2.93 and 2 at 3.41 Å) and 1 Pt at 3.38 Å [1 more O at 3.82 Å]", "Pt1, Pt2, Pt3 and Pt4": "6 O at 2.02 to 2.08 Å [PtO₆ octahedron, angles 77 to 103°]", "O1 and O3": "2 Pt at 2.02 to 2.04 Å (86° apart) and 3 Ba at 2.76 to 2.91 Å", "O2": "2 Pt at 2.03 and 2.08 Å (148° apart) and 3 Ba (1 at 2.53 and 2 at 2.91 Å)", "O4 and O6": "2 Pt at 2.02 to 2.05 Å (86° apart) and 4 Ba (3 at 2.85 to 2.93 and 1 at 3.25 to 3.41 Å)", "O5": "2 Pt at 2.03 and 2.06 Å (151° apart) and 3 Ba (1 at 2.65, 1 at 2.67 and 1 at 3.15 Å)"}, "shortest_distances_of_other_pairs_Å": {"Pt–Pt": 2.77, "Ba–Ba": 3.72}, "lowest_mixture_of_other_formulas": [{"formula": "Ba2Pt3O8", "space_group": "C2/m", "share_of_atoms": 0.565, "formation_energy_eV_per_atom": -1.445, "structure_is_from": "Alexandria"}, {"formula": "Ba4Pt3O9", "space_group": "P1", "share_of_atoms": 0.278, "formation_energy_eV_per_atom": -1.93, "structure_is_from": "the Materials Project"}, {"formula": "Ba5Pt2O9(O2)", "space_group": "C2/c", "share_of_atoms": 0.157, "formation_energy_eV_per_atom": -1.984, "structure_is_by_analogy": true}], "energy_above_that_mixture_meV_per_atom": -44}, "notes_on_the_results": {"notes": ["Through its 9 O, Ba1 shares faces with 3 Ba and 3 Pt, edges with 4 Ba and 3 Pt, and corners with 6 Ba and 3 Pt. Through its 11 O, Ba2 shares faces with 3 Ba and 5 Pt, edges with 5 Ba and 1 Pt, and corners with 6 Ba and 5 Pt. Through its 11 O, Ba3 shares faces with 4 Ba and 5 Pt, edges with 3 Ba and 2 Pt, and corners with 6 Ba and 3 Pt. Through its 6 O, each Pt shares faces with 4 to 6 Ba and 1 to 2 Pt, edges with 0 to 3 Ba, and corners with 2 to 6 Ba and 0 to 3 Pt (Pt–O–Pt 148 to 151°).", "The crystal lies 29 meV per atom above another structure of this formula, one built by analogy with a form of BaMnO₃, in space group P6_3cm. That structure has a formation energy of −1.738 eV per atom and 15.5 Å³ per atom, and is listed with 30 atoms in its primitive cell. On its own mesh of k-points, that structure's gap is 2.4 eV in r²SCAN.", "No moments survive from a start with parallel spins.", "The band gap is indirect, from Γ to a point near k = (0.94, 0.23, −0.06). The least direct gap lies at Γ. Here k is in the reciprocal axes of the conventional cell.", "Its band edges weren't searched for again with spin–orbit coupling, so its gap with that may be too wide."]}, "run_times": {"relaxation_and_ground_state": ["The learned potential PET-MAD, first guess at the structure, which DFT may not use (30 atoms): 12 s on 4 vCPUs (Intel Xeon).", "Our DFT code, r²SCAN single point, 2 runs (30 atoms): 15 s (24 k-points, spin-polarised) and 17 s (98 k-points) on 16 vCPUs (Intel Xeon).", "Our DFT code, r²SCAN single point (30 atoms, 15 k-points): 10 s on 4 vCPUs (Intel Xeon).", "Our DFT code, r²SCAN relaxation (30 atoms, 24 k-points, 5 steps): 9 s on 16 vCPUs (AMD EPYC).", "Our DFT code, r²SCAN single point with band energies, 2 runs (30 atoms, 24 k-points): 12 s (bands at 14 k-points) and 19 s (bands at 41 k-points) on 16 vCPUs (Intel Xeon).", "Our DFT code, r²SCAN+SOC single point with band energies (30 atoms, 15 k-points, bands at 13 k-points): 14 s on 16 vCPUs (AMD EPYC).", "Together these used 24 vCPU-minutes."]}}